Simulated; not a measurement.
{"formula": "KGa(SeO4)2", "space_group": "C2/m", "property": "spin–orbit splittings at the band edges", "method": {"name": "r²SCAN with spin–orbit coupling", "program": "dft", "known_error": "In our tests on 11 semiconductors with no atom heavier than tellurium, r²SCAN's split-off energies were typically 5% under the measured ones (in Carrier and Wei, arXiv:cond-mat/0403409), while its gaps are usually too narrow, and its spin splittings have had only one test against measurement (Sakano et al., arXiv:1205.3005)."}, "notes": ["The bands, and so the gap, were made self-consistent with spin–orbit coupling, with no atom moved.", "The crystal has an inversion, which with time reversal keeps every level twofold, so no band's spins are split.", "Coordinates of k are in the reciprocal axes of the conventional cell.", "The remaining notes are on the crystal's structure and ground state.", "The gap in r²SCAN is typically 20 to 30% too narrow, by our tests."], "structure": {"cell": {"a": 8.226, "b": 5.373, "c": 7.944, "beta": 95.74}, "sites": [["K", "2a", 0, 0, 0], ["Ga", "2c", 0, 0, 0.5], ["Se", "4i", 0.3753, 0, 0.698], ["O", "4i", 0.2363, 0, 0.5335], ["O", "4i", 0.3111, 0, 0.8831], ["O", "8j", 0.0066, 0.2515, 0.3181]], "relaxed_in": "r²SCAN", "starting_structure": "a calculated one, made by putting other elements into a structure from the Materials Project or the Crystallography Open Database and relaxing it with the learned potential PET-OMat"}, "values": {"r²SCAN_gap_without_the_coupling_eV": 3.75, "r²SCAN_gap_with_the_coupling_eV": 3.75, "valence_top_at": "near k = (0.97, 0.01, 0)", "conduction_bottom_at": "Γ", "valence_spin_splitting_meV": 0, "valence_spin_splitting_coefficient_α_eV_Å": 0, "conduction_spin_splitting_meV": 0, "conduction_spin_splitting_coefficient_α_eV_Å": 0}, "ground_state": {"method": "r²SCAN", "program": "dft", "energy_above_hull_meV_per_atom": 0, "magnetic_order": "none"}, "notes_on_the_results": {"notes": ["Without the coupling, neither edge is a threefold level that lies clear of the other bands, so no split-off energy is given."]}, "run_times": {"this_property": ["r²SCAN+SOC single point with band energies (12 atoms, 63 k-points, with a search for the band edges over many further k-points): 13 s on 16 vCPUs (AMD EPYC)."]}}